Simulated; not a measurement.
{"formula": "Ti2Pd3Pt", "space_group": "Cmmm", "property": "relaxed structure and formation energy", "method": {"name": "r²SCAN", "program": "dft", "known_error": "On alloys and other crystals with few anions or none in our tests, it missed measured formation enthalpies by 0.05 eV per atom and volumes by 1.5% on average. Its competing phases and elements may have used any of our builds. Put on one zero, their energies agreed within 0.13 meV per atom in nine of ten, but about one magnetic run in fifty ended in another state."}, "notes": ["A learned potential took the relaxation's first steps, and DFT finished it. No distortion of lower symmetry was looked for, except any that an order of spins or orbitals brings, so the crystal may be unstable against one.", "The values with spin–orbit coupling rest on a further run, with no atom moved and the spins started along c. All the others leave it out.", "The hull is built from a list of measured and predicted phases of these elements, in the same method. Most of those were relaxed by a learned potential and then loosely by DFT, which in a few left the potential's cell as it was.", "In our tests the cohesive energies of 22 transition metals missed by 0.4 eV per atom on average, and a compound carries its elements' errors in proportion.", "The states at the Fermi level are averaged over about 0.1 eV.", "A label such as Pd1 counts that element's sites, in the structure's order.", "The formation energy is relative to ω-Ti (lower in r²SCAN than its usual form), fcc Pd (ferromagnetic in r²SCAN, unlike the real metal; the moments lower that metal by about 10 meV per Pd atom) and fcc Pt.", "Our list of phases has no other structure of this formula, so none was compared.", "r²SCAN can give a metal moments that are too large, or that the real one lacks, and can choose the wrong order."], "values": {"formation_energy_eV_per_atom": -0.688, "energy_above_hull_meV_per_atom": 86, "cohesive_energy_eV_per_atom": 5.25, "band_gap_eV": 0.0, "states_at_fermi_level_per_eV_per_atom": 0.48, "unenhanced_sommerfeld_coefficient_mJ_per_K2_per_mol_of_atoms": 1.14, "density_g_per_cm3": 11.18, "volume_Å3_per_atom": 15.1, "magnetic_order": "ferromagnetic", "kind_of_order_is_decided_in_this_method": true, "net_moment_μB_per_formula_unit": 1.3, "formation_energy_with_spin_orbit_eV_per_atom": -0.682, "band_gap_with_spin_orbit_eV": 0.0, "states_at_fermi_level_with_spin_orbit_per_eV_per_atom": 0.51, "dimensions_of_bonding": 3, "is_polar": false, "nearest_neighbours_Å": {"Ti–Pd": 2.71, "Ti–Pt": 2.72, "Pd–Pd": 2.74}, "neighbours": {"Ti": "8 Pd (2 at 2.71, 4 at 2.76 and 2 at 2.82 Å), 2 Pt at 2.72 Å and 2 Ti at 2.92 Å [cuboctahedron]", "Pd1": "4 Ti at 2.71 Å, 4 Pt at 2.76 Å and 4 Pd at 2.81 Å [cuboctahedron]", "Pd2": "4 Pd (2 at 2.74 and 2 at 2.81 Å), 6 Ti (4 at 2.76 and 2 at 2.82 Å) and 2 Pt at 2.80 Å [cuboctahedron]", "Pt": "4 Ti at 2.72 Å and 8 Pd (4 at 2.76 and 4 at 2.80 Å) [cuboctahedron]"}, "shortest_distances_of_other_pairs_Å": {"Pt–Pt": 3.9}, "lowest_mixture_of_other_formulas": [{"formula": "TiPd3", "space_group": "P6_3/mmc", "share_of_atoms": 0.667, "formation_energy_eV_per_atom": -0.658, "structure_is_from": "the Materials Project"}, {"formula": "TiPt", "space_group": "P2_1/m", "share_of_atoms": 0.333, "formation_energy_eV_per_atom": -1.005, "structure_is_by_analogy": true}], "energy_above_that_mixture_meV_per_atom": 86}, "structure": {"cell": {"a": 3.912, "b": 11.881, "c": 3.898}, "sites": [["Ti", "4i", 0, 0.3414, 0], ["Pd", "2c", 0.5, 0, 0.5], ["Pd", "4j", 0, 0.1695, 0.5], ["Pt", "2a", 0, 0, 0]], "relaxed_in": "r²SCAN", "before_relaxation": {"source": "a calculated one from the Alexandria database", "space_group": "Cmmm", "cell": {"a": 3.94, "b": 11.97, "c": 3.924}, "sites": [["Ti", "4i", 0, 0.3421, 0], ["Pd", "2c", 0.5, 0, 0.5], ["Pd", "4j", 0, 0.17, 0.5], ["Pt", "2a", 0, 0, 0]]}}, "run_times": {"relaxation_and_ground_state": ["The learned potential PET-MAD, first guess at the structure, which DFT may not use (6 atoms): 19 s on 4 vCPUs (AMD EPYC).", "r²SCAN single point, 12 runs: from 10 s (6 atoms, 324 k-points, light settings) to 1.7 min (12 atoms, 189 k-points, spin-polarised, light settings) on 4 vCPUs (Intel Xeon), summing to 6.9 min.", "r²SCAN single point, 7 runs (spin-polarised): from 16 s (6 atoms, 1,080 k-points) to 39 s (12 atoms, 540 k-points) on 16 vCPUs (Intel Xeon), summing to 3.2 min.", "r²SCAN relaxation, 2 runs (spin-polarised): 8 s (6 atoms, 400 k-points, 5 steps) and 47 s (12 atoms, 540 k-points, 4 steps) on 16 vCPUs.", "r²SCAN single point, 3 runs (spin-polarised, light settings): from 84 s (12 atoms, 162 k-points) to 3.8 min (12 atoms, 200 k-points) on 4 vCPUs (Intel Xeon), summing to 7.3 min.", "r²SCAN single point with band energies (6 atoms, 1,080 k-points, bands at 375 k-points, spin-polarised): 27 s on 16 vCPUs (Intel Xeon).", "r²SCAN single point with density of states (6 atoms, 192 k-points, 1,536-point k-mesh for the density of states, spin-polarised): 16 s on 16 vCPUs (Intel Xeon).", "r²SCAN+SOC single point with density of states (6 atoms, 192 k-points, 1,536-point k-mesh for the density of states): 41 s on 16 vCPUs (Intel Xeon).", "Together these used 2.5 vCPU-hours."]}}